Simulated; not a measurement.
{"formula": "CaSnN2", "space_group": "R-3m", "property": "large polarons", "method": {"name": "r²SCAN, by Fröhlich's model and Feynman's solution of it, from the band masses, the Born charges and the vibrations at Γ", "program": "dft", "known_error": "In our tests on six simple semiconductors and halides, the electrons' coupling lay within 20% of the value that follows from measurements in five (listed by Devreese, arXiv:cond-mat/0004497) and was half of it in CuCl (whose measured phonon we took from memory), and holes, edges of d or f bands and compounds of Pb, Bi or Po weren't tested."}, "notes": ["Spin–orbit coupling is left out. Where an edge is made of the levels of Sn, other than s levels, it can change that carrier's mass severalfold, and the other values change with the mass.", "Masses are in electron masses, at the polar phonons' energy from each band edge, and α is the Fröhlich coupling. The model leaves out short-range forces, which can trap a carrier whatever its α.", "Here k is in the reciprocal vectors of the cell that is given.", "The remaining notes are on the crystal's structure and ground state.", "The gap in r²SCAN is typically 20 to 30% too narrow, by our tests."], "caution": "Some of these results are doubtful; see the notes after them.", "structure": {"cell": {"a": 3.308, "c": 16.536}, "sites": [["Ca", "3a", 0, 0, 0], ["Sn", "3b", 0, 0, 0.5], ["N", "6c", 0, 0, 0.2393]], "relaxed_in": "r²SCAN", "starting_structure": "a calculated one from the Alexandria database"}, "values": {"electron_frohlich_coupling": 0.623, "electron_polaron_binding_meV": 47, "electron_polaron_mass_m_e": 0.23, "hole_frohlich_coupling": null, "hole_polaron_binding_meV": null, "hole_polaron_mass_m_e": null, "mean_longitudinal_polar_phonon_meV": 75}, "ground_state": {"method": "r²SCAN", "program": "dft", "energy_above_hull_meV_per_atom": 0, "magnetic_order": "none"}, "notes_on_the_results": {"notes": ["ε∞ is 6.68 and ε₀ is 20.9, and 1/ε∞ − 1/ε₀, as a mean over directions, is 0.102. The longitudinal polar modes that screen most lie at about 77 meV.", "Electrons, at Γ: the conductivity mass is 0.20, and α uses ⟨√m⟩² = 0.20. Summed over the polar modes, α is 0.62, and with a mean phonon of 75 meV the length √(ħ/2mω) is 15.8 Å. The polaron is bound by 47.1 meV, and its mass is 0.23.", "Holes, at Γ: the conductivity mass is 0.70, and α uses ⟨√m⟩² = 1.1. Summed over the polar modes, α is 1.41, and with a mean phonon of 75 meV the length √(ħ/2mω) is 6.8 Å. The polaron is bound by 108 meV, and its mass is 1.2. With the band's anisotropy, the coupling is taken to add to the polaron's mass as α = 2.53 would in a round band. By direction and band, the masses run from about 0.21 to 2.8 or more, so one mass stands for them only roughly. None of these numbers for the holes counts as a value, since in r²SCAN another valley at a point near k = (0, 0.12, 0.68), or a flat stretch of the band, lies within 0.05 eV of their edge, and the model leaves that out."]}, "run_times": {"this_property": ["r²SCAN DFPT Γ-point phonons, permittivity and Born charges with their ground state (4 atoms, 256 k-points, further k-points of its own for the field's response): 29 s on 4 vCPUs (AMD EPYC).", "r²SCAN single point with band energies, 4 runs (4 atoms, 196 k-points): from 4 s (bands at 56 k-points) to 7 s (bands at 18 k-points) on 4 vCPUs (AMD EPYC), summing to 22 s.", "Together these used 3.4 vCPU-minutes."]}}